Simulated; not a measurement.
{"formula": "Fe(OH)Cl", "space_group": "P2_1/c", "property": "refractive index and optical absorption", "method": {"name": "r²SCAN+U+rVV10 by independent particles, moved to HSE06's gap, without excitons, local fields, phonons or spin–orbit coupling", "program": "dft", "known_error": "We have no test on magnets, and in our tests on 54 other crystals with direct gaps over 1.2 eV, it missed the refractive index measured below the gap by 3% on average."}, "notes": ["In a magnet one shift for all transitions is crude, and those within an ion's own shell, which colour many such crystals, are missing. Local fields would lower the index and the absorption most for light polarised perpendicular to its layers. In our tests on four layered semiconductors, that index less the one within the layers was 0.2 to 0.6 too high, so a large birefringence may be half the real one, and a small one many times too small or of the wrong sign.", "The onsets share the error of HSE06's gap. In our tests on 44 magnetic insulators of 3d metals, HSE06 missed the measured gap, mostly an edge of absorption, by 0.7 eV on average, and was usually too wide.", "The remaining notes are on the crystal's structure and ground state.", "In our tests on oxides, the gap in r²SCAN with a U missed measured ones by 0.5 eV on average, and was about as often too wide as too narrow.", "r²SCAN+U+rVV10 can choose the wrong magnetic order, or give one to a crystal that really has none."], "structure": {"cell": {"a": 5.971, "b": 6.638, "c": 5.911, "beta": 109.81}, "sites": [["Fe", "4e", 0.0116, 0.1302, 0.2343], ["O", "4e", 0.146, 0.6349, 0.654], ["H", "4e", 0.3192, 0.6388, 0.7119], ["Cl", "4e", 0.2877, 0.1029, 0.673]], "relaxed_in": "r²SCAN+U+rVV10 (U = 2.5 eV on Fe)", "starting_structure": "a guess, made by putting other elements into another crystal's structure, and relaxing or resizing it with learned potentials"}, "values": {"refractive_index_at_long_wavelengths": 1.8, "electronic_permittivity": 3.24, "refractive_index_at_589_nm": 1.83, "refractive_index_at_589_nm_by_polarisation": {"nearly perpendicular to the ab plane": 1.81, "along b": 1.82, "at 6° from a": 1.85}, "birefringence_at_long_wavelengths": 0.037, "birefringence_at_589_nm": 0.037, "abbe_number": 39, "onset_of_direct_absorption_at_1_per_μm_eV": 4.52, "onset_above_band_gap_eV": 0.53, "onset_of_direct_absorption_at_10_per_μm_eV": 5.49, "direct_absorption_at_589_nm_per_μm": 0, "efficiency_of_an_ideal_solar_cell_0.5_μm_thick_by_direct_absorption_percent": 0.0}, "ground_state": {"method": "r²SCAN+U+rVV10", "program": "dft", "energy_above_hull_meV_per_atom": 0, "magnetic_order": "antiferromagnetic"}, "notes_on_the_results": {"notes": ["Every transition is moved up by 0.58 eV, which makes the least direct gap 4.04 eV, as in HSE06. The band gap in HSE06 is 3.99 eV, and without phonons nothing is absorbed between the two.", "The transition across r²SCAN+U+rVV10's least direct gap is forbidden or nearly so: its Kane energy 2|p|²/m is under 0.01 eV. The first transition at that point whose mean Kane energy is 1 eV or more lies 2.97 eV higher.", "Direct absorption that is under 1 per μm, but can still matter in a thick piece, begins at the least direct gap of 4.04 eV.", "Some polarisation reaches 1 per μm at 4.11 eV, and at 4.54 eV all of them do, a spread of 0.43 eV. The first polarisation lies at 30° from c and the last along b, 90° apart. In between, the strongest absorption falls back to 0.29 per μm, at 4.32 eV.", "Up to 11 eV, the mean ε₂, smoothed by 0.1 eV, has peaks of 0.71 at 5.5 eV, 2.7 at 7.1 eV and 3.6 at 8.7 eV."]}, "run_times": {"this_property": ["HSE06 single point with band energies (32 atoms, 18 k-points, bands at 7 k-points, spin-polarised): 2.1 min on 16 vCPUs (Intel Xeon).", "r²SCAN+U+rVV10 single point with independent-particle optics (32 atoms, 112 k-points, 255 bands, k·p interpolation between the k-points, spin-polarised): 3.5 min on 16 vCPUs (Intel Xeon).", "r²SCAN+U+rVV10 single point with independent-particle optics (32 atoms, 112 k-points, 1 k-point for the optics, 90 empty bands, spin-polarised): 2.6 min on 16 vCPUs (Intel Xeon).", "Together these used 2.2 vCPU-hours."]}}